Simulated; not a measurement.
{"formula": "Mg2Cu3In", "space_group": "P6_3/mmc", "property": "optical response and colour of a metal", "method": {"name": "r²SCAN", "program": "dft", "known_error": "In our tests on 21 metals, its reflectance near 633 nm missed the measured one by 4 percentage points in the median, but by 19 to 28 in copper, TiN and AuAl₂, and in an earlier test by 38 in VN."}, "notes": ["The spectrum is that of independent particles, without local fields or spin–orbit coupling. The free electrons' damping isn't calculated, but taken as 0.1 eV. The transitions between bands are smeared by 0.1 eV, and their lifetimes, which would smooth peaks and dips, are left out.", "A reflectance is a flat surface's at normal incidence, and the colour is that of its mirror reflection in daylight. They and ε are means over polarisations. The film is free-standing and has that mean ε, and the sunlight is AM1.5G. The sphere is far smaller than the wavelength, and a value for a range is a mean over photon energy. The dip is the lowest clear local minimum from 390 to 750 nm, and its place is only rough.", "r²SCAN puts the filled d bands of Cu too high, so any transitions from them begin too low, in a true metal by some tenths of an eV.", "The lowest plasmon is taken as the first energy at which ε₁ rises through zero with an ε₂ under 2, or under 5 if that zero is sharp. The strongest peak of energy loss can lie far higher. Over 8 eV ε₁ often grazes zero, so the plasmon can be many eV wide, and another zero could have counted. Its energy hasn't been tested against measurement."], "values": {"unscreened_plasma_energy_of_free_electrons_eV": 5.53, "least_unscreened_plasma_energy_over_polarisations_eV": 4.97, "polarisation_of_plasmon_and_onset": "along c", "lowest_plasmon_eV": 12.11, "interband_onset_eV": null, "reflectance_percent": {"450 nm": 67, "550 nm": 73, "633 nm": 71, "650 nm": 70}, "permittivity_at_633_nm": {"ε1": -15, "ε2": 29}, "dip_in_reflectance": {"wavelength_nm": 700, "reflectance_percent": 68}, "interband_ε2": {"0.5 eV": 87, "0.75 eV": 55, "1 eV": 35, "1.25 eV": 38, "1.5 eV": 34, "2 eV": 27, "3 eV": 11, "5 eV": 3.9}, "plasmonic_quality_−ε1/ε2_at_633_nm": 0.53, "colour_CIELAB": {"L*": 88, "a*": -3, "b*": 4, "C*": 5}, "sunlight_absorbed_by_an_opaque_piece_percent": 28, "daylight_through_a_10_nm_film_percent": 18, "width_of_hyperbolic_range_eV": 0.0, "absorption_of_a_small_sphere_in_water_um2_per_um3": {"400 to 700 nm": 14, "700 to 1350 nm": 3.5}, "mean_interband_ε2_from_800_to_2500_nm": 46}, "structure": {"cell": {"a": 5.172, "c": 8.28}, "sites": [["Mg", "4f", "1/3", "2/3", 0.0661], ["Cu", "6h", 0.8237, 0.6474, 0.25], ["In", "2a", 0, 0, 0]], "relaxed_in": "r²SCAN", "starting_structure": "a guess, made by putting other elements into another crystal's structure, and relaxing or resizing it with learned potentials"}, "ground_state": {"method": "r²SCAN", "program": "dft", "energy_above_hull_meV_per_atom": 0, "magnetic_order": "none"}, "notes_on_the_results": {"notes": ["The free electrons' plasma energy is 5.53 eV (5.0 across c and 6.5 along c). The plasmon is given for light polarised along c, where the crystal conducts best. With the transitions between bands, the lowest plasmon lies at 12.11 eV, where that polarisation's ε₁ rises through zero and ε₂, with the free electrons' part, is 0.80.", "For light polarised along c, the ε₂ of the transitions between bands is already over 1 at 0.3 eV, the lowest energy that is looked at, so no onset is given. A clear window, in which it stays under 1 just above the plasmon, is looked for only where the plasmon lies under 5 eV.", "At 633 nm, depending on the polarisation, it reflects 69% across c and 74% along c, a contrast of 5 points.", "The absorption of a small sphere of it in water has no strong, clear peak between 0.5 and 5 eV, but rises to 131 μm² per μm³ by 5 eV. The sphere's plasmon needs ε₁ near −3.5 and a small ε₂."]}, "run_times": {"this_property": ["r²SCAN single point with independent-particle optics (12 atoms, 486 k-points, 150 bands, k·p interpolation between the k-points): 1.8 min on 4 vCPUs (AMD EPYC)."]}}